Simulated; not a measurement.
{"formula": "FeAlF5", "space_group": "Immm", "property": "electronic permittivity and Born charges", "method": {"name": "HSE06 perturbation theory, with the ions held, on the structure from r²SCAN+U (U = 2.5 eV on Fe), in its magnetic order and averaged over that order's domains", "program": "dft", "known_error": "In our tests of HSE06 on 15 magnetic insulators, beside four in which it gave no value or didn't finish, the electronic permittivity was typically 6% from the measured one, and no crystal's mean error was much over 10%, except in two compounds of Eu, whose values were 20 and 51% too high."}, "notes": ["The indices and the reflectance, at normal incidence, hold well below the gap and above the vibrations, and the polarisability is by Clausius and Mossotti's relation. A single permittivity is a mean over directions, and the single index and the reflectance follow from the mean electronic permittivity. The principal indices are listed lowest first, and the birefringence is their spread.", "Tensors have x along a and y in the plane of a and b, and a Born tensor is that of the atom at its site's listed position, with a row for each direction of the field. An element's sites are numbered in the structure's order.", "The structure's stability wasn't tested in HSE06.", "The remaining notes are on the crystal's structure and ground state.", "In our tests on five chlorides and bromides, the gap in r²SCAN with a U was up to 1.5 eV too narrow. We have tested no fluoride, whose gap may be several eV too narrow.", "r²SCAN+U can choose the wrong magnetic order, or give one to a crystal that really has none."], "structure": {"cell": {"a": 3.564, "b": 6.205, "c": 7.476}, "sites": [["Fe", "2a", 0, 0, 0], ["Al", "2c", 0.5, 0.5, 0], ["F", "2d", 0.5, 0, 0.5], ["F", "4h", 0, 0.2926, 0.5], ["F", "4i", 0, 0, 0.2605]], "relaxed_in": "r²SCAN+U (U = 2.5 eV on Fe)", "starting_structure": "a measured one from the Crystallography Open Database"}, "values": {"electronic_permittivity": 2.06, "refractive_index": 1.44, "principal_refractive_indices": [1.433, 1.438, 1.44], "birefringence": 0.007, "reflectance_below_the_gap": 0.032, "electronic_polarisability_Å3_per_formula_unit": 5.17, "electronic_permittivity_tensor": [[2.07, 0, 0], [0, 2.05, 0], [0, 0, 2.07]], "born_charges_e": [{"site": "Fe", "mean": 2.27, "tensor": [[2.4, 0, 0], [0, 1.89, 0], [0, 0, 2.53]]}, {"site": "Al", "mean": 3.07, "tensor": [[2.96, 0, 0], [0, 3.11, 0], [0, 0, 3.15]]}, {"site": "F1", "mean": -1.08, "tensor": [[-1.63, 0, 0], [0, -0.87, 0], [0, 0, -0.72]]}, {"site": "F2", "mean": -1.08, "tensor": [[-1.17, 0, 0], [0, -1.37, 0], [0, 0, -0.69]]}, {"site": "F3", "mean": -1.06, "tensor": [[-0.7, 0, 0], [0, -0.69, 0], [0, 0, -1.78]]}]}, "ground_state": {"method": "r²SCAN+U", "program": "dft", "energy_above_hull_meV_per_atom": 16, "magnetic_order": "antiferromagnetic"}, "run_times": {"this_property": ["HSE06 single point (14 atoms, 16 k-points, spin-polarised): 49 s on 16 vCPUs (AMD EPYC).", "HSE06 DFPT permittivity and Born charges with their ground state (14 atoms, 16 k-points, spin-polarised): 5.3 min on 16 vCPUs (AMD EPYC).", "Together these used 98 vCPU-minutes."]}}